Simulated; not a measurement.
{"formula": "ScRh3", "space_group": "Pm-3m", "property": "relaxed structure and ground state", "method": {"name": "r²SCAN+D3", "program": "dft", "in_general": "The crystal is relaxed with density functional theory in a plane-wave PAW code, using r²SCAN+D3, with spin. That is r²SCAN, a meta-GGA functional, with the D3(BJ) correction for dispersion forces. DFT starts from a learned potential's guess (PET-MAD or PET-OMat) where that lies near the starting structure, and from the starting structure too where the guess goes far. A few collinear magnetic orders are tried wherever a moment survives, and the relaxation keeps the starting symmetry unless such an order lowers it. All this is at 0 K, for perfectly ordered crystals, without zero-point energy, spin–orbit coupling or a Hubbard U. D3 adds an attraction between pairs of atoms, whose strength goes by their elements and their numbers of neighbours. It is used with Becke–Johnson damping and without its three-body term. D4 has one, but its pair terms differ too, since they depend on charges and have other fitted numbers. In the binding between layers, chains or molecules, that difference outweighed the triples in about half of 38 crystals that we compared. For some elements the pairs' strength can change abruptly with the number of neighbours, which put steps of up to 75 meV per atom in the energies of their measured crystals as we scaled the cells. Such steps turned up with Cr, Mn, Fe, Co, Ni, Ge, Mo, Tc, Ru, Pd, In, Sn, W, Re, Tl and Pb, though seldom with some of them."}, "values": {"volume_Å3_per_atom": 14.56, "density_g_per_cm3": 10.08, "formation_energy_eV_per_atom": -0.661, "band_gap_eV": 0.0, "magnetic_order": "none"}, "structure": {"cell": {"a": 3.876}, "sites": [["Sc", "1a", 0, 0, 0], ["Rh", "3c", 0, 0.5, 0.5]], "relaxed_in": "r²SCAN+D3", "starting_structure": "a measured one from the Crystallography Open Database", "before_relaxation": {"space_group": "Pm-3m", "cell": {"a": 3.9}, "sites": [["Sc", "1a", 0, 0, 0], ["Rh", "3c", 0, 0.5, 0.5]]}}, "measured": ["Measured at an unlisted temperature: a = 3.900 Å (Dwight et al., Acta Crystallographica 14, 75, 1961; COD 2310176). The relaxed volume is 1.8% smaller."], "notes_on_the_results": {"notes": ["Relaxed ScRh₃: space group Pm-3m, 4 atoms in the primitive cell, 14.56 Å³ per atom, 10.08 g/cm³", "Neighbours: Sc has 12 Rh at 2.74 Å [cuboctahedron]. Rh has 4 Sc at 2.74 Å and 8 Rh at 2.74 Å [cuboctahedron]. The shortest Sc–Sc distance is 3.88 Å.", "Formation energy: −0.661 eV per atom, from hcp Sc (space group P6_3/mmc, ferromagnetic in r²SCAN+D3, unlike the real metal; the moments lower it by about 40 meV per atom) and fcc Rh (space group Fm-3m).", "Magnetism: no moments. No lower state came from starting with parallel or opposed spins.", "Band gap (r²SCAN+D3): none, so it is a metal. The density of states at the Fermi level, averaged over about 0.1 eV, is 0.85 per eV per atom."]}, "run_times": {"this_calculation": ["r²SCAN+D3 single point, 16 runs: from 6 s (4 atoms, 686 k-points, light settings) to 56 s (8 atoms, 432 k-points, spin-polarised, light settings) on 4 vCPUs (Intel Xeon), summing to 4.3 min.", "r²SCAN+D3 relaxation, 2 runs (4 atoms): 18 s (686 k-points, 6 steps) and 28 s (3,456 k-points, 4 steps) on 4 vCPUs (Intel Xeon).", "r²SCAN+D3 single point with band energies (4 atoms, 686 k-points, bands at 140 k-points): 9 s on 4 vCPUs (Intel Xeon).", "s-dftd3, D3 dispersion energies at several volumes (4 atoms): 2 s on 4 vCPUs (AMD EPYC).", "Together these used 21 vCPU-minutes."]}}